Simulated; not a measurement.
{"formula": "Mg3NiPt2In3", "space_group": "P-62m", "property": "Bader charges", "method": {"name": "r²SCAN, with Bader's analysis of the density", "program": "our DFT code", "known_error": "In our tests on over 100 crystals, our DFT code's and VASP's mean charges of an element differed by 0.01 e in the median, and by about 0.3 e at most, in perchlorates, where our DFT code's match a calculation with all the electrons."}, "notes": ["A Bader charge is not an oxidation state: in a salt it's usually smaller, and in an alloy it also counts how the atoms share the space.", "Our own script averages the atoms' charges, and gives any maximum of the density on a bond between two like atoms of a non-metal or metalloid to those atoms.", "Electrons between the atoms, as in an electride, count as an atom's unless the density has a maximum there.", "The values leave out spin–orbit coupling."], "structure": {"cell": {"a": 7.519, "c": 3.298}, "sites": [["Mg", "3f", 0.3949, 0, 0], ["Ni", "1a", 0, 0, 0], ["Pt", "2d", "1/3", "2/3", 0.5], ["In", "3g", 0.7322, 0, 0.5]], "relaxed_in": "r²SCAN", "starting_structure": "a calculated one from the Alexandria database"}, "values": {"mean_charges_e": {"Mg": 1.6, "Ni": -0.94, "Pt": -1.96, "In": 0.02}, "mean_basin_volumes_Å3": {"Mg": 6.0, "Ni": 18.0, "Pt": 30.3, "In": 21.7}}, "ground_state": {"method": "r²SCAN", "program": "our DFT code", "energy_above_hull_meV_per_atom": 52, "magnetic_order": "none"}, "run_times": {"this_property": ["Our DFT code, r²SCAN single point with Bader charges (9 atoms, 735 k-points): 37 s on 4 vCPUs (AMD EPYC)."]}}